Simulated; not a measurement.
{"formula": "BaIn2ThCl8", "space_group": "Pmmm", "property": "band gap", "method": {"name": "HSE06, without phonons or spin–orbit coupling, but for the values that name the coupling", "program": "dft", "known_error": "In our tests on 31 oxides and halides of Zn, Cd, Ga, In, Ge, Sn or Sb, HSE06's gap was nearly always narrower than the measured one, by 0.55 eV on average."}, "notes": ["The change that spin–orbit coupling makes to the gap is from HSE06 made self-consistent with it.", "Coordinates of k are in the reciprocal axes of the conventional cell."], "values": {"band_gap_eV": 3.57, "gap_type": "direct", "valence_top_at": "zone-boundary point k = (0, 0.5, 0)", "conduction_bottom_at": "zone-boundary point k = (0, 0.5, 0)", "least_direct_gap_eV": 3.57, "band_gap_with_spin_orbit_eV": 3.56, "least_direct_gap_with_spin_orbit_eV": 3.56}, "structure": {"cell": {"a": 4.908, "b": 7.512, "c": 9.9}, "sites": [["Ba", "1a", 0, 0, 0], ["In", "2t", 0.5, 0.5, 0.2416], ["Th", "1c", 0, 0, 0.5], ["Cl", "2o", 0.5, 0.2521, 0], ["Cl", "2p", 0.5, 0.207, 0.5], ["Cl", "4u", 0, 0.223, 0.2771]], "relaxed_in": "r²SCAN+rVV10", "starting_structure": "a calculated one from the Alexandria database"}, "ground_state": {"method": "r²SCAN+rVV10", "program": "dft", "energy_above_hull_meV_per_atom": 62, "band_gap_eV": 2.6, "band_gap_with_spin_orbit_eV": 2.52, "magnetic_order": "none"}, "run_times": {"this_property": ["HSE06 single point with band energies, 2 runs (12 atoms): 12 s (18 k-points, bands at 1 k-point) and 26 s (45 k-points, bands at 7 k-points) on 16 vCPUs (Intel Xeon).", "HSE06+SOC single point with band energies (12 atoms, 18 k-points, bands at 1 k-point): 33 s on 16 vCPUs (AMD EPYC).", "Together these used 19 vCPU-minutes."]}}